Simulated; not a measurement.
{"formula": "KIO4", "space_group": "I4_1/a", "property": "the electronic and static permittivities, Born charges and optical vibrations at Γ", "method": {"name": "the dielectric response, starting from the crystal as relaxed in r²SCAN+D3", "program": "our DFT code", "run_in": "r²SCAN+D3", "as_run": ["Our DFT code calculated the response to a field and the vibrations at Γ by perturbation theory in r²SCAN+D3, for the relaxed crystal."], "by_quantity": ["birefringence: r²SCAN+D3, of the electrons alone, at long wavelengths; in size", "refractive index: r²SCAN+D3, of the electrons alone, at long wavelengths"], "in_general": "Perturbation theory gives the electronic permittivity and, except in most magnets, the Born charges. Where it can't take the ground state's functional, another stands in. Harmonic vibrations give the ions' part. Against measurements, r²SCAN's electronic permittivity was typically 5% off (HSE06's 2%), at worst 31% high or 66% low, and the top frequency 3%. Across 120 crystals, r²SCAN's static permittivity was typically 4% off below 20, and 21% above. Our DFT code gives the electrons' response and force constants. A repeat uses VASP. Our own scripts take slopes where runs give only forces or Berry phases, impose symmetry and sum rules, find the modes, and apply Gonze and Lee's formulas."}, "notes": ["Our DFT code calculated the response to a field and the vibrations at Γ by perturbation theory in r²SCAN+D3, for the relaxed crystal."], "values": {"electronic_permittivity": 2.69, "static_permittivity": 5.7, "refractive_index": 1.641, "birefringence": 0.033, "lowest_optical_vibration_at_Γ_in_cm⁻¹": 73, "highest_vibration_at_Γ_without_the_longitudinal_shift_in_cm⁻¹": 862, "highest_vibration_at_Γ_with_the_longitudinal_shift_in_cm⁻¹": 888}, "structure": {"origin_choice": 2, "cell": {"a": 5.7, "c": 12.369}, "sites": [["K", "4a", 0, 0.25, 0.125], ["I", "4b", 0, 0.25, 0.625], ["O", "16f", 0.1352, 0.03, 0.7051]], "relaxed_in": "r²SCAN+D3", "starting_structure": "a calculated one from the Materials Project"}, "notes_on_the_results": {"notes": ["Electronic permittivity ε∞, with the ions held: 2.66 in the plane of a and b and 2.76 along c, with a mean of 2.69. Well below the gap and above the vibrations, the mean gives a refractive index of 1.641, and the birefringence is 0.033, with the higher index for a field along c.", "Born charges in e, as means over directions: K +1.31, I +3.48 (principal values +3.27, +3.27 and +3.90), O −1.20 (principal values −1.68, −0.99 and −0.91).", "Static permittivity, with the ions free and the cell held: 5.89 in the plane of a and b and 5.36 along c, with a mean of 5.71. Of the 3.02 that the ions add to the mean, 1.09 comes from the vibration at 103 cm⁻¹ (kinetic energy 82% O and 17% K), 0.51 from that at 150 cm⁻¹ (66% K, 24% O and 11% I) and 0.42 from that at 302 cm⁻¹ (82% O and 18% I). The polar vibrations' mean frequency, weighted by what each adds and taken over inverse squares, is 140 cm⁻¹.", "Optical vibrations at Γ, without the longitudinal shift, run from 73 to 862 cm⁻¹, and number 33. The lowest one's kinetic energy is 66% I, 21% O and 13% K, and the highest one's 84% O and 16% I. With the field that a long polar wave brings, the highest frequency in any direction is 888 cm⁻¹."]}, "run_times": {"this_calculation": ["Our DFT code, r²SCAN+D3 DFPT Γ-point phonons, permittivity and Born charges with their ground state (12 atoms, 4×4×4 k-mesh, 4×4×4 k-mesh for the field's response in a reduced basis): 3.7 min on 16 vCPUs (Intel Xeon)."]}}